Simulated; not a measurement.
{"material": "amorphous Al₆₃Sr₃₇ oxide", "family": "silicate glasses and oxynitrides", "design": {"base": "Al", "second": "Sr", "second_percent": 37, "third": null, "third_percent": 0, "fourth": null, "fourth_percent": 0, "nitrogen": 0}, "nominal_atomic_percent": {"Al": 27.21, "O": 56.8, "Sr": 15.98}, "method": "One cell of this glass, which learned potentials quenched from the melt and DFT then relaxed. One cell's values scatter about the glass's. Springs kept the hot anions from pairing. So fast a quench leaves more disorder than a real glass has, and the composition may really crystallise or unmix. VASP then calculated the cells in r²SCAN+rVV10 at one k-point, without spin. A cell counts as relaxed if no force is over 0.15 eV/Å. A learned potential proposes how the ions follow a strain or a field, and directions in which it slides are pinned. That can leave one cell's modulus a fifth too high. The moduli are Voigt's averages, an upper bound. Neighbours are counted within 1.32 times the cation's usual distance to its three nearest anions, and their means are over the cations. The mean bond length averages each kind of bond's median. The formation energy is from the elements' crystals and molecules, whose runs had their own cutoff and k-meshes, with no correction. The electrons' responses are plain r²SCAN's. The spectrum is of independent electrons on a finer mesh, with the empty bands raised by HSE06's shift. Tauc's line is fitted where α is 30,000 to 200,000 per cm, and no gap is given where it ends well below the cells' lowest transitions. The index is at 633 nm, from ε∞ in a finite field, with that spectrum's dispersion.", "check_against_measurements": {"summary": "Against measurements on dense films and bulk glasses of oxides and oxynitrides, this method's mean error, and its root-mean-square error in a change, were: density 1% low and 5% (45 cases); Young's modulus 18% low and 21% (29 cases); index 1% high and 3% (34 cases); dielectric constant κ 3% low and 37% (76 cases); Tauc gap 13% low and 23% (31 cases, and 1 with no value). Over amorphous materials of all sorts, they were 1% high and 2% for 50 bond lengths, and 1% high and 13% for 53 coordination numbers. No formation energy or thermal conductivity was compared.", "properties": {"density": {"bar": "met", "least_change_taken_as_resolved": "12%"}, "Young's modulus": {"bar": "missed, with an error in a change of 21% (23% among films), against a bar of 11% and 64% for predicting no change", "least_change_taken_as_resolved": "26%"}, "refractive index": {"bar": "missed, with an error in a change of 4.1% among films, against a bar of 3.5% and 19% for predicting no change", "least_change_taken_as_resolved": "7%"}, "dielectric constant κ": {"bar": "missed, with an error in a change of 37% (45% among films), against a bar of 15% and 90% for predicting no change", "least_change_taken_as_resolved": "45%"}, "Tauc gap": {"bar": "missed, with an error in a change of 23%, against a bar of 9% and 39% for predicting no change", "least_change_taken_as_resolved": "26%"}, "mean bond length": {"bar": "missed, with an error in a change of 2.7% among films, against a bar of 2% and 22% for predicting no change", "least_change_taken_as_resolved": "4%"}, "mean coordination number": {"bar": "missed, with an error in a change of 13% (15% among films), against a bar of 10% and 69% for predicting no change", "least_change_taken_as_resolved": "17%"}}}, "atoms_in_the_cell": {"Al": 28, "O": 58, "Sr": 16}, "density_g_per_cm3": 3.586, "youngs_modulus_gpa": 77.373, "mean_coordination": 4.909, "mean_bond_length_angstrom": 2.153, "formation_energy_ev_per_atom": -3.266, "static_dielectric_constant": 11.952, "refractive_index": 1.684, "tauc_gap_ev": 5.319, "bulk_modulus_gpa": 66.091, "shear_modulus_gpa": 29.648, "electronic_dielectric_constant": 2.782, "hse06_gap_between_levels_at_gamma_ev": 4.49, "failures": [], "structure_from_the_learned_potential": {"cubic_cell_side_angstrom": 11.25, "positions_angstrom": {"Al": [[1.568, 9.024, 2.753], [10.548, 5.82, 2.513], [4.053, 9.238, 0.973], [0.036, 10.856, 8.202], [8.035, 6.6, 3.512], [10.213, 8.588, 6.585], [8.112, 2.235, 2.121], [3.449, 2.235, 0.509], [8.767, 2.607, 10.389], [7.477, 5.033, 6.32], [10.277, 8.43, 1.138], [4.013, 8.426, 9.226], [10.372, 5.501, 5.575], [2.682, 1.062, 7.364], [5.851, 0.142, 1.94], [6.581, 2.099, 4.821], [9.499, 9.057, 9.634], [2.422, 4.376, 2.88], [8.305, 5.046, 0.736], [0.913, 10.869, 5.459], [3.767, 7.133, 3.254], [7.864, 10.506, 6.09], [1.12, 2.725, 5.397], [8.883, 11.23, 0.394], [8.294, 0.327, 8.753], [6.109, 9.023, 3.978], [6.114, 6.058, 9.449], [3.154, 5.616, 8.8]], "O": [[7.404, 5.715, 2.066], [1.819, 4.812, 9.584], [3.62, 9.569, 10.529], [9.665, 2.024, 2.79], [2.829, 10.012, 1.965], [4.692, 2.37, 10.584], [4.897, 1.789, 5.042], [1.834, 1.657, 0.192], [9.787, 1.378, 11.137], [10.019, 5.057, 0.997], [7.328, 8.209, 3.069], [0.15, 1.213, 5.364], [2.131, 3.011, 3.965], [6.907, 3.387, 6.051], [6.782, 5.575, 7.875], [2.162, 7.699, 3.696], [6.829, 2.691, 3.182], [2.56, 11.242, 5.908], [4.669, 5.124, 9.635], [0.779, 8.437, 1.242], [9.459, 7.874, 10.908], [10.977, 7.078, 6.11], [7.942, 3.289, 0.637], [4.742, 7.99, 4.404], [3.545, 5.785, 7.082], [7.433, 5.713, 10.592], [9.159, 4.97, 6.727], [9.796, 10.105, 1.312], [5.643, 10.006, 0.862], [9.781, 7.406, 2.437], [2.188, 2.662, 6.806], [9.585, 5.545, 3.985], [0.936, 5.19, 2.46], [0.383, 9.763, 6.8], [2.758, 7.246, 9.372], [7.552, 0.614, 1.458], [1.456, 0.535, 8.511], [7.16, 6.163, 5.039], [7.799, 0.821, 5.209], [3.767, 5.359, 3.463], [3.071, 3.777, 1.367], [9.836, 0.587, 7.975], [9.343, 9.728, 5.606], [4.554, 1.322, 1.671], [9.789, 3.64, 9.498], [4.144, 7.548, 1.531], [6.69, 9.346, 5.587], [5.672, 7.755, 9.549], [4.037, 9.019, 7.596], [0.074, 4.056, 5.637], [5.573, 10.636, 3.484], [0.793, 10.176, 3.86], [7.16, 10.905, 7.658], [11.016, 9.871, 9.594], [8.339, 10.39, 10.132], [4.275, 1.095, 8.009], [7.557, 1.768, 9.422], [9.316, 8.313, 8.079]], "Sr": [[5.353, 0.105, 9.914], [6.972, 7.933, 0.676], [5.575, 3.088, 8.571], [9.408, 2.472, 6.355], [5.695, 7.473, 6.668], [3.247, 0.706, 3.564], [0.823, 2.821, 9.205], [9.448, 5.905, 8.968], [0.069, 2.875, 1.386], [2.234, 7.757, 6.298], [9.655, 11.006, 3.575], [4.042, 3.988, 5.566], [1.451, 10.601, 11.066], [4.953, 10.864, 6.266], [2.031, 6.297, 0.261], [5.5, 4.073, 1.604]]}}, "structure_relaxed_by_dft": {"cubic_cell_side_angstrom": 11.262, "positions_angstrom": {"Al": [[1.57, 9.036, 2.757], [10.562, 5.828, 2.519], [4.061, 9.248, 0.979], [0.036, 10.863, 8.207], [8.055, 6.615, 3.517], [10.221, 8.597, 6.584], [8.113, 2.241, 2.123], [3.458, 2.238, 0.513], [8.776, 2.609, 10.403], [7.49, 5.042, 6.33], [10.29, 8.435, 1.142], [4.016, 8.436, 9.245], [10.385, 5.507, 5.582], [2.68, 1.059, 7.36], [5.86, 0.136, 1.934], [6.589, 2.112, 4.828], [9.515, 9.06, 9.644], [2.422, 4.381, 2.884], [8.32, 5.051, 0.736], [0.905, 10.88, 5.453], [3.77, 7.144, 3.272], [7.87, 10.521, 6.098], [1.114, 2.727, 5.394], [8.889, 11.239, 0.396], [8.306, 0.327, 8.768], [6.116, 9.027, 3.985], [6.124, 6.062, 9.465], [3.156, 5.622, 8.801]], "O": [[7.421, 5.722, 2.071], [1.82, 4.815, 9.583], [3.618, 9.576, 10.548], [9.668, 2.022, 2.792], [2.834, 10.024, 1.97], [4.677, 2.354, 10.572], [4.902, 1.796, 5.042], [1.836, 1.655, 0.214], [9.79, 1.375, 11.152], [10.033, 5.055, 1.007], [7.332, 8.216, 3.069], [0.146, 1.214, 5.373], [2.132, 3.01, 3.963], [6.916, 3.397, 6.056], [6.799, 5.579, 7.89], [2.173, 7.726, 3.718], [6.836, 2.706, 3.187], [2.554, 11.25, 5.906], [4.67, 5.134, 9.646], [0.781, 8.444, 1.249], [9.472, 7.883, 10.922], [10.986, 7.088, 6.11], [7.952, 3.293, 0.638], [4.754, 7.994, 4.423], [3.555, 5.799, 7.084], [7.446, 5.72, 10.605], [9.174, 4.97, 6.735], [9.791, 10.106, 1.319], [5.653, 10.016, 0.853], [9.782, 7.409, 2.436], [2.184, 2.657, 6.801], [9.6, 5.553, 3.992], [0.943, 5.205, 2.465], [0.377, 9.777, 6.798], [2.761, 7.252, 9.374], [7.559, 0.617, 1.461], [1.456, 0.535, 8.513], [7.192, 6.19, 5.057], [7.797, 0.822, 5.213], [3.768, 5.366, 3.47], [3.081, 3.785, 1.37], [9.849, 0.588, 7.99], [9.35, 9.746, 5.616], [4.57, 1.325, 1.668], [9.798, 3.639, 9.505], [4.148, 7.559, 1.546], [6.694, 9.362, 5.594], [5.67, 7.758, 9.571], [4.056, 9.043, 7.616], [0.076, 4.061, 5.638], [5.574, 10.637, 3.478], [0.781, 10.198, 3.848], [7.173, 10.921, 7.668], [11.037, 9.87, 9.597], [8.362, 10.401, 10.143], [4.278, 1.102, 7.999], [7.565, 1.763, 9.442], [9.329, 8.323, 8.082]], "Sr": [[5.345, 0.094, 9.904], [7.002, 7.95, 0.678], [5.583, 3.087, 8.581], [9.417, 2.475, 6.364], [5.71, 7.487, 6.688], [3.264, 0.71, 3.562], [0.823, 2.816, 9.226], [9.463, 5.905, 8.971], [0.062, 2.877, 1.396], [2.251, 7.787, 6.326], [9.653, 11.021, 3.58], [4.026, 3.986, 5.578], [1.454, 10.615, 11.079], [4.958, 10.882, 6.263], [2.061, 6.285, 0.255], [5.506, 4.103, 1.636]]}}, "run_times": ["melt and quench on the learned potential PET-MAD-S 1.6 (with VASP's single points, to correct its pressure), 6 runs (97 to 102 atoms): 9,338 to 9,883 s each on 4 vCPUs (AMD EPYC).", "r²SCAN+rVV10 relaxation in VASP, 6 runs (97 to 102 atoms): 390 to 1,935 s each on 16 vCPUs (AMD EPYC).", "r²SCAN response to a field in VASP, 4 runs (97 to 102 atoms): 804 to 1,548 s each on 16 vCPUs (AMD EPYC, Intel Xeon).", "r²SCAN+rVV10 force constants in VASP, 4 runs (97 to 102 atoms): 595 to 935 s each on 16 vCPUs (AMD EPYC, Intel Xeon).", "r²SCAN+rVV10 elastic constants in VASP, 6 runs (97 to 102 atoms): 807 to 1,334 s each on 16 vCPUs (AMD EPYC).", "HSE06 levels in VASP, 4 runs (97 to 102 atoms): 199 to 220 s each on 16 vCPUs (AMD EPYC, Intel Xeon).", "r²SCAN optical spectrum in VASP, 4 runs (97 to 102 atoms): 664 to 825 s each on 16 vCPUs (AMD EPYC).", "r²SCAN response to a field in VASP (again, by damped steps, as the Born charges had missed their sum rule) (102 atoms): 2,074 s on 16 vCPUs (Intel Xeon)."]}